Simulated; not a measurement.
{"formula": "Zr5Ti7O24", "space_group": "Pc", "property": "band gap", "method": {"name": "HSE06, without phonons or spin–orbit coupling, but for the values that name the coupling", "program": "dft"}, "notes": ["Coordinates of k are in the reciprocal axes of the conventional cell."], "structure": {"cell": {"a": 5.352, "b": 14.392, "c": 11.375, "beta": 118.16}, "sites": [["Zr", "2a", 0, 0.0793, 0], ["Zr", "2a", -0.0001, 0.2516, 0.466], ["Zr", "2a", 0.2874, 0.2568, 0.2207], ["Zr", "2a", 0.4994, 0.2549, 0.9707], ["Zr", "2a", 0.7786, 0.251, 0.7159], ["Ti", "2a", 0.2982, 0.4179, 0.6835], ["Ti", "2a", 0.3534, 0.0835, 0.7489], ["Ti", "2a", 0.4155, 0.4204, 0.4347], ["Ti", "2a", 0.4724, 0.0847, 0.4928], ["Ti", "2a", 0.8022, 0.4223, 0.1843], ["Ti", "2a", 0.8403, 0.0845, 0.2418], ["Ti", "2a", 0.9175, 0.419, 0.9337], ["O", "2a", 0.0141, 0.3302, 0.6259], ["O", "2a", 0.0565, 0.34, 0.328], ["O", "2a", 0.072, 0.0065, 0.1698], ["O", "2a", 0.0834, 0.3317, 0.8738], ["O", "2a", 0.0777, 0.0225, 0.4038], ["O", "2a", 0.1894, 0.4887, 0.5177], ["O", "2a", 0.1939, 0.1678, 0.8156], ["O", "2a", 0.198, 0.4902, 0.2686], ["O", "2a", 0.2263, 0.1692, 0.3536], ["O", "2a", 0.2847, 0.1814, 0.065], ["O", "2a", 0.3235, 0.1621, 0.6029], ["O", "2a", 0.4477, 0.3372, 0.5779], ["O", "2a", 0.5115, 0.3382, 0.1253], ["O", "2a", 0.5539, 0.3383, 0.8287], ["O", "2a", 0.5504, 0.0024, 0.6509], ["O", "2a", 0.5774, 0.0079, 0.909], ["O", "2a", 0.5922, 0.3347, 0.3775], ["O", "2a", 0.6928, 0.4904, 0.0182], ["O", "2a", 0.6956, 0.4869, 0.7674], ["O", "2a", 0.6945, 0.1738, 0.3105], ["O", "2a", 0.7139, 0.1636, 0.8478], ["O", "2a", 0.7669, 0.1699, 0.5606], ["O", "2a", 0.8276, 0.1657, 0.1039], ["O", "2a", 0.9457, 0.339, 0.0776]], "relaxed_in": "r²SCAN", "starting_structure": "a calculated one from the Materials Project"}, "values": {"band_gap_eV": 4.84, "gap_type": "direct", "valence_top_at": "zone-boundary point k = (0, 0.5, 0)", "conduction_bottom_at": "zone-boundary point k = (0, 0.5, 0)", "least_direct_gap_eV": 4.84, "band_gap_with_spin_orbit_eV": 4.84}, "ground_state": {"method": "r²SCAN", "program": "dft", "energy_above_hull_meV_per_atom": 13, "band_gap_eV": 3.58, "magnetic_order": "none"}, "notes_on_the_results": {"notes": ["The valence bands are as high at Γ, to within 0.01 eV.", "Spin–orbit coupling doesn't change the gap in r²SCAN on this structure, and so is taken not to change HSE06's."], "on_the_method": {"known_error": "In our tests on 35 oxides of early transition metals to which it gave over 4 eV, HSE06's gap was always wider than the measured one, mostly an edge of absorption, by 1.0 eV on average."}}, "run_times": {"this_property": ["HSE06 single point with band energies (72 atoms, 8 k-points, bands at 4 k-points): 3.1 min on 32 vCPUs (Intel Xeon).", "r²SCAN+SOC single point with band energies (72 atoms, 20 k-points, with a search for the band edges over many further k-points): 12 min on 16 vCPUs (AMD EPYC).", "Together these used 4.9 vCPU-hours.", "Of these, the runs added for a study of the band edges with spin–orbit coupling (methods run: r²SCAN+SOC) used 3.2 vCPU-hours.", "A calculation may also rest on runs that weren't added for it."]}}